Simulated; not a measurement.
{"series": "on hydroxylated monoclinic HfO₂(001), with 7.6 bridging OH per nm²: first M(NMe₂)₄ binds at O–H and loses NMe₂ as HNMe₂; and in this step the grafted group loses NMe₂ as HNMe₂ to another O–H", "what_changes": "the central atom M", "about": "These values are gathered from the members' own records, and the series may have further members that aren't given here. A pair of members is compared in the methods that have both. The methods disagree on it if two put it in opposite orders, each by more than any stated margin, and it's otherwise too close to tell if one is within that margin. Signs are counted likewise. A percentage is null where the mean size is within the margin. Agreement between methods doesn't show that they're right.", "quantities": [{"quantity": "the barrier from the lowest earlier minimum on the surface to the saddle, in eV", "methods_and_checks": ["Plane-wave PAW DFT on slabs in VASP 6.6.1, with no zero-point terms. A learned potential proposed the structures, r²SCAN+rVV10 converged them, and any other method is a single point on those. This sort of step missed our check against measurements. Against 4 measured apparent activation energies, of silanes with silica's OH and of water with Al–CH₃, with zero-point terms added, r²SCAN+rVV10 was off by 0.27 eV on average (31% of their mean size), and too low in 2. On the same structures the error was 0.26 eV (30%) in HSE06-D3(BJ), 0.28 eV (33%) in rev-vdW-DF2, 0.48 eV (56%) in RPBE. Of 5 differences over 0.3 eV between those cases, r²SCAN+rVV10 had the right sign in 3, and was off by 0.45 eV (55%) on average. One reference was measured in supercritical CO₂, and one is our slope through two measured rates. No barrier of a metal precursor, or on a nitride, was checked. As a rough test of energies, one molecule's ligand exchanges in r²SCAN+rVV10 released this share of a whole cycle's measured heat, which includes the film's condensation: 72% for Al₂O₃. These checks, and any counts of repeated searches, are from calculations in our DFT code, another code. On our DFT code's structures for 81 cases, VASP's barriers and energies differed from that code's by a mean 0.016 eV in r²SCAN+rVV10 (1.4% of their mean size), by 0.009 eV or less in HSE06-D3(BJ) and RPBE (under 1%), and by 0.031 eV in rev-vdW-DF2 (3%). In the 38 quickest of 64 cases that were repeated whole, r²SCAN+rVV10's values differed by a median 0.013 eV (1%). But three of those searches ended with another path or site, and had values up to fourfold, or 1.5 eV, apart. RPBE has no dispersion term, so can put a state that dispersion binds, as it does a large adsorbed molecule, far too high. The methods' agreement is therefore also counted without it."], "members": [{"member": "Sn", "r²SCAN+rVV10": 0.41, "HSE06-D3(BJ)": 0.41, "rev-vdW-DF2": 0.37, "RPBE": 0.32}, {"member": "Zr", "r²SCAN+rVV10": 0.48, "HSE06-D3(BJ)": 0.47, "rev-vdW-DF2": 0.43, "RPBE": 0.42}], "agreement": {"margin": 0.03, "all methods but RPBE": {"on_each_member's_sign": {"agree": 2, "disagree": 0}, "on_each_pair's_order": {"agree": 1, "disagree": 0}}, "all methods": {"on_each_member's_sign": {"agree": 2, "disagree": 0}, "on_each_pair's_order": {"agree": 1, "disagree": 0}}, "HSE06-D3(BJ) against r²SCAN+rVV10": {"on_each_member's_sign": {"agree": 2, "disagree": 0}, "on_each_pair's_order": {"agree": 1, "disagree": 0}, "mean_difference": -0.005, "mean_absolute_difference_as_percent_of_the_mean_size": 1.1, "mean_absolute_difference_in_changes_between_members_as_percent_of_their_mean_size": 14.3}, "rev-vdW-DF2 against r²SCAN+rVV10": {"on_each_member's_sign": {"agree": 2, "disagree": 0}, "on_each_pair's_order": {"agree": 1, "disagree": 0}, "mean_difference": -0.045, "mean_absolute_difference_as_percent_of_the_mean_size": 10.1, "mean_absolute_difference_in_changes_between_members_as_percent_of_their_mean_size": 14.3}, "RPBE against r²SCAN+rVV10": {"on_each_member's_sign": {"agree": 2, "disagree": 0}, "on_each_pair's_order": {"agree": 1, "disagree": 0}, "mean_difference": -0.075, "mean_absolute_difference_as_percent_of_the_mean_size": 16.9, "mean_absolute_difference_in_changes_between_members_as_percent_of_their_mean_size": 42.9}}}, {"quantity": "the largest rise on the whole way from the reactants to the products, any desorption included, in eV", "methods_and_checks": ["Plane-wave PAW DFT on slabs in VASP 6.6.1, with no zero-point terms. A learned potential proposed the structures, r²SCAN+rVV10 converged them, and any other method is a single point on those. This sort of step missed our check against measurements. Against 4 measured apparent activation energies, of silanes with silica's OH and of water with Al–CH₃, with zero-point terms added, r²SCAN+rVV10 was off by 0.27 eV on average (31% of their mean size), and too low in 2. On the same structures the error was 0.26 eV (30%) in HSE06-D3(BJ), 0.28 eV (33%) in rev-vdW-DF2, 0.48 eV (56%) in RPBE. Of 5 differences over 0.3 eV between those cases, r²SCAN+rVV10 had the right sign in 3, and was off by 0.45 eV (55%) on average. One reference was measured in supercritical CO₂, and one is our slope through two measured rates. No barrier of a metal precursor, or on a nitride, was checked. As a rough test of energies, one molecule's ligand exchanges in r²SCAN+rVV10 released this share of a whole cycle's measured heat, which includes the film's condensation: 72% for Al₂O₃. These checks, and any counts of repeated searches, are from calculations in our DFT code, another code. On our DFT code's structures for 81 cases, VASP's barriers and energies differed from that code's by a mean 0.016 eV in r²SCAN+rVV10 (1.4% of their mean size), by 0.009 eV or less in HSE06-D3(BJ) and RPBE (under 1%), and by 0.031 eV in rev-vdW-DF2 (3%). In the 38 quickest of 64 cases that were repeated whole, r²SCAN+rVV10's values differed by a median 0.013 eV (1%). But three of those searches ended with another path or site, and had values up to fourfold, or 1.5 eV, apart. RPBE has no dispersion term, so can put a state that dispersion binds, as it does a large adsorbed molecule, far too high. The methods' agreement is therefore also counted without it."], "members": [{"member": "Sn", "r²SCAN+rVV10": 1.23, "HSE06-D3(BJ)": 1.12, "rev-vdW-DF2": 1.08, "RPBE": 0.32}, {"member": "Zr", "r²SCAN+rVV10": 1.26, "HSE06-D3(BJ)": 1.21, "rev-vdW-DF2": 1.13, "RPBE": 0.42}], "agreement": {"margin": 0.03, "all methods but RPBE": {"on_each_member's_sign": {"agree": 2, "disagree": 0}, "on_each_pair's_order": {"agree": 0, "disagree": 0, "too_close_to_tell": 1}}, "all methods": {"on_each_member's_sign": {"agree": 2, "disagree": 0}, "on_each_pair's_order": {"agree": 0, "disagree": 0, "too_close_to_tell": 1}}, "HSE06-D3(BJ) against r²SCAN+rVV10": {"on_each_member's_sign": {"agree": 2, "disagree": 0}, "on_each_pair's_order": {"agree": 0, "disagree": 0, "too_close_to_tell": 1}, "mean_difference": -0.08, "mean_absolute_difference_as_percent_of_the_mean_size": 6.4, "mean_absolute_difference_in_changes_between_members_as_percent_of_their_mean_size": 200.0}, "rev-vdW-DF2 against r²SCAN+rVV10": {"on_each_member's_sign": {"agree": 2, "disagree": 0}, "on_each_pair's_order": {"agree": 0, "disagree": 0, "too_close_to_tell": 1}, "mean_difference": -0.14, "mean_absolute_difference_as_percent_of_the_mean_size": 11.2, "mean_absolute_difference_in_changes_between_members_as_percent_of_their_mean_size": 66.7}, "RPBE against r²SCAN+rVV10": {"on_each_member's_sign": {"agree": 2, "disagree": 0}, "on_each_pair's_order": {"agree": 0, "disagree": 0, "too_close_to_tell": 1}, "mean_difference": -0.875, "mean_absolute_difference_as_percent_of_the_mean_size": 70.3, "mean_absolute_difference_in_changes_between_members_as_percent_of_their_mean_size": 233.3}}}, {"quantity": "the reaction energy, in eV", "methods_and_checks": ["Plane-wave PAW DFT on slabs in VASP 6.6.1, with no zero-point terms. A learned potential proposed the structures, r²SCAN+rVV10 converged them, and any other method is a single point on those. This sort of step missed our check against measurements. Against 4 measured apparent activation energies, of silanes with silica's OH and of water with Al–CH₃, with zero-point terms added, r²SCAN+rVV10 was off by 0.27 eV on average (31% of their mean size), and too low in 2. On the same structures the error was 0.26 eV (30%) in HSE06-D3(BJ), 0.28 eV (33%) in rev-vdW-DF2, 0.48 eV (56%) in RPBE. Of 5 differences over 0.3 eV between those cases, r²SCAN+rVV10 had the right sign in 3, and was off by 0.45 eV (55%) on average. One reference was measured in supercritical CO₂, and one is our slope through two measured rates. No barrier of a metal precursor, or on a nitride, was checked. As a rough test of energies, one molecule's ligand exchanges in r²SCAN+rVV10 released this share of a whole cycle's measured heat, which includes the film's condensation: 72% for Al₂O₃. These checks, and any counts of repeated searches, are from calculations in our DFT code, another code. On our DFT code's structures for 81 cases, VASP's barriers and energies differed from that code's by a mean 0.016 eV in r²SCAN+rVV10 (1.4% of their mean size), by 0.009 eV or less in HSE06-D3(BJ) and RPBE (under 1%), and by 0.031 eV in rev-vdW-DF2 (3%). In the 38 quickest of 64 cases that were repeated whole, r²SCAN+rVV10's values differed by a median 0.013 eV (1%). But three of those searches ended with another path or site, and had values up to fourfold, or 1.5 eV, apart. RPBE has no dispersion term, so can put a state that dispersion binds, as it does a large adsorbed molecule, far too high. The methods' agreement is therefore also counted without it."], "members": [{"member": "Sn", "r²SCAN+rVV10": 0.53, "HSE06-D3(BJ)": 0.41, "rev-vdW-DF2": 0.39, "RPBE": -0.77}, {"member": "Zr", "r²SCAN+rVV10": 0.53, "HSE06-D3(BJ)": 0.45, "rev-vdW-DF2": 0.4, "RPBE": -0.65}], "agreement": {"margin": 0.03, "all methods but RPBE": {"on_each_member's_sign": {"agree": 2, "disagree": 0}, "on_each_pair's_order": {"agree": 0, "disagree": 0, "too_close_to_tell": 1}}, "all methods": {"on_each_member's_sign": {"agree": 0, "disagree": 2}, "on_each_pair's_order": {"agree": 0, "disagree": 0, "too_close_to_tell": 1}}, "HSE06-D3(BJ) against r²SCAN+rVV10": {"on_each_member's_sign": {"agree": 2, "disagree": 0}, "on_each_pair's_order": {"agree": 0, "disagree": 0, "too_close_to_tell": 1}, "mean_difference": -0.1, "mean_absolute_difference_as_percent_of_the_mean_size": 18.9, "mean_absolute_difference_in_changes_between_members_as_percent_of_their_mean_size": null}, "rev-vdW-DF2 against r²SCAN+rVV10": {"on_each_member's_sign": {"agree": 2, "disagree": 0}, "on_each_pair's_order": {"agree": 0, "disagree": 0, "too_close_to_tell": 1}, "mean_difference": -0.135, "mean_absolute_difference_as_percent_of_the_mean_size": 25.5, "mean_absolute_difference_in_changes_between_members_as_percent_of_their_mean_size": null}, "RPBE against r²SCAN+rVV10": {"on_each_member's_sign": {"agree": 0, "disagree": 2}, "on_each_pair's_order": {"agree": 0, "disagree": 0, "too_close_to_tell": 1}, "mean_difference": -1.24, "mean_absolute_difference_as_percent_of_the_mean_size": 234.0, "mean_absolute_difference_in_changes_between_members_as_percent_of_their_mean_size": null}}}]}